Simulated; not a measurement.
{"title": "A matched pair for the selective deposition of Ru: Ru(EtCp)₂, with SiMe₃(NMe₂) as the inhibitor, on Rh(111) and on SiOCH", "precursor": "Ru(EtCp)₂ [bis(ethylcyclopentadienyl)ruthenium]", "inhibitor": "SiMe₃(NMe₂) [(dimethylamino)trimethylsilane]", "co-reactant": "H₂ [hydrogen]", "series": ["Selective deposition: Ru(EtCp)₂ [bis(ethylcyclopentadienyl)ruthenium], after SiMe₃(NMe₂) [(dimethylamino)trimethylsilane], on two surfaces. The first is each member in turn, and the second is methylated amorphous SiO₂ (a model of SiOCH), with 2.8 Si–CH₃ and 1.4 OH per nm²"], "method": "Plane-wave PAW DFT, on periodic slabs. Learned potentials quenched any glass and proposed the poses and paths, and r²SCAN+rVV10 refined the lowest, so it gives the structures, bond lengths and charges. The other functionals' energies are single points on those structures, with hybrids only where the slab has a gap. A lower pose or path may exist, and only a few sorts of first reaction were searched. On a layer those were up to three sorts at what is left of the surface, and one attack on the inhibitor.", "known_errors": "Such calculations failed our test of whether they predict a measured selectivity. A kinetic rule, which we fixed beforehand, turned their energies into a call of growth on one surface, on the other, or with no selectivity. It was right for 22 of 50 published cases (44%), where always saying “no selectivity” is right for 25. Of the 25 selective cases it got 6 and had 3 backwards, and it called 9 of the other 25 selective. Where all the functionals agreed it was right for 19 of 38. On 24 further cases it got 11, as does that same guess. This tests the slabs, the energies and that rule together, and says nothing of any one energy's accuracy. The simpler comparisons of rates that are given here weren't tested themselves, and neither they nor the methods' agreement should be read as a forecast of whether or where a film grows. Each surface is one small, ideal patch, which is taken to stay as it is. A rate is that of the most reactive site that was found, however scarce, so a face with few such sites can seem as reactive as one with many. Steps, grain boundaries, dirt, later reactions, the precursor's decomposition in the gas and the growth of nuclei are left out, so a ratio of first steps' rates isn't a film's selectivity. This method's transition states missed our check against measurements: r²SCAN+rVV10 put 18 of 19, mostly of small molecules on silicon and metals, lower against the gas than experiments do, and was off by 0.38 eV on average (76% of their mean size, or 3.7 decades in a rate at 250 °C), and rev-vdW-DF2 by 0.30 eV (59%). A second check judged r²SCAN+rVV10's mean errors by pass marks that we fixed beforehand. Its measurements are mostly of small molecules, and its desorptions mostly of weakly bound ones, near 200 K. The 55 free-energy barriers to desorption from metals were 22% off, mostly too high, which passes, but is no better than guessing one value for all (rev-vdW-DF2 was 30% off, mostly too low, and misses). Without Au and Ag r²SCAN+rVV10's error is 32%, which would miss. The 31 on bare oxides and graphite were 18% off, which passes (rev-vdW-DF2 was 29% off, and misses). The 20 prefactors of desorption were 1.5 decades off, mostly too high, which only just passes, but is no better than guessing one value for all. The 16 free-energy barriers to a first reaction on metals were 26% off, mostly too low, which misses (rev-vdW-DF2 was 26% off, mostly too low, and misses). The 14 free-energy barriers to a layer's decomposition on metals were 51% off, mostly too high, which misses, and is no better than guessing one value for all (rev-vdW-DF2 was 50% off, and misses). The worst was four times too high, in a perfect layer that left its fragments no free site, and 3 more layers gave no value. The 10 chances that a precursor reacts at a collision were 4.2 decades off, too high in 8, which misses, and is no better than guessing one value for all (rev-vdW-DF2 was 4.0 decades off, too high in 8, and misses). About half of those references are our estimates from the dose that saturates a face, whereas the calculation is for its best site. The 12 chances that H₂ or CH₄ reacts at a collision with a metal were 1.6 decades off, too high in 12, which passes (rev-vdW-DF2 was 1.0 decades off, too high in 10, and passes). The 43 full layers' densities were 27% off, which misses. On metals the outcome was right for 42 of 43 molecules that react on heating, and 18 of 27 that leave whole, which misses. Another 5 of its slowest cases hadn't ended. No rate was checked for a precursor of Mo, Ru or Hf, on a native oxide, or for any precursor on a layer. The SiOCH slab may not be in its lowest form. ", "definitions": "Energies are electronic ones, in eV, with no zero-point term. A binding energy, a top and a reaction energy count from the surface and the molecule apart, and are negative where they lie lower. A reaction's top is its highest saddle, or what stands in for one, and its products may lie higher still. Its barrier is that top above the whole molecule's bound state, as it's given. No barrier was searched between that state and the gas or a path's start, so the desorption barrier is taken as the binding's size. A reaction's values are those of the site where its path was followed, and its product may lie lower at another. A table of the fastest reaction's rates takes each method's own fastest at each temperature. But on a layer each reaction's way in from the gas was followed too, and gives the top where it's the harder step. A layer's loss counts from the intact layer, with any co-reactant apart. It's that of one of the better-held molecules, so a weaker one may go sooner, and the last ones later. A method that has no value for it is given r²SCAN+rVV10's in the fates. Those and the uptakes are a freshly dosed layer's, before any co-reactant. A star marks what is bound to the surface, and ·H a molecule or ligand that has taken up a hydrogen.", "rates": {"about": "Rates are by transition-state theory, from each named method's energies on r²SCAN+rVV10's structures, with a value for each temperature. The spread is the range of the methods' logarithms. rev-vdW-DF2 and optB88-vdW are close kin, so their agreement shows little. Gases are ideal, with their translation, rigid rotation, symmetry number and spin. Calculated vibrations are r²SCAN+rVV10's harmonic ones, of the whole molecule and of the surface's light atoms that it engages. A small imaginary one counts as real, and any under 50 cm⁻¹ is raised to that. Estimated vibrations come from a rule of ours, which turns a gas's rigid motions into soft vibrations and is fitted to calculated ones, so their prefactors are only typical ones. On 919 calculated states, most of them outside that fit, it misses the free energy's thermal part by 12% on average (about 13-fold in a rate at 280 °C), and by far more with bulky ligands, so it's shifted to match a like calculated state where there is one. For a bulky precursor that is bonded or reacting on an insulator's layer, that shift instead comes from fits of ours to how tightly its structure is held, made on about 4,000 calculated states. With each face left out in turn, they miss those states' thermal part by 5% on average (about threefold in a rate at 250 °C). They're less sure in the most crowded states, and at a top that is no saddle. On a conductor's layer the same fits are used, and are less sure, since they were made on insulators. They're corrected there by half of their mean miss on the clean face, for that precursor or else for others. Every site is taken to cover 0.2 nm², to match the calculated one, to ignore its neighbours and to trap each molecule that strikes it while it's empty. Desorption follows from that by detailed balance. “At once” marks a constant over kT/h, about 10¹³ s⁻¹, where this theory fails and no spread is given. A reaction's rate is how fast an unreacted site is converted for good, if that were its only reaction. A product can fall back until its by-product leaves, or until a further step uses it up, which is assumed to take a second. Only the time that a site spends unreacted is counted, so a rate can exceed that step's. A layer's group that leaves as a molecule counts as lost only once it's in the gas. An H atom that splits off an arriving molecule on a metal is assumed not to return. The rate includes the wait for a molecule, so it can't exceed the collisions, and methods that all reach that limit may still differ on the barrier. Tunnelling, other conformers and a weakly bound molecule's free gliding are left out, so the spread isn't the whole error. These are single steps on an ideal face, and not rates of growth.", "celsius": [150, 250, 350], "pressures_Pa": {"precursor": 10, "inhibitor": 100, "co-reactant": 100}}, "surfaces": {"Rh(111)": {"is": "bare Rh(111)", "note": "In r²SCAN+rVV10 this slab is slightly lower with weak magnetic moments, which are probably an artefact of the functional.", "work_function_eV": {"r²SCAN+rVV10": 5.22}}, "SiOCH": {"is": "methylated amorphous SiO₂ (a model of SiOCH), with 2.8 Si–CH₃ and 1.4 OH per nm²", "note": "This is one patch of 1.5 nm² of one glass, whose sites differ from each other and from other patches'. It has strained small rings, and hollows about 5 Å deep. Its methyls are all on top, where a real low-k film also has them inside, and often pores.", "slab's_band_edges_from_the_vacuum_eV": {"r²SCAN+rVV10": {"highest_filled": -7.73, "lowest_empty": -1.43}, "HSE06-D3(BJ)": {"highest_filled": -8.57, "lowest_empty": -1.24}}}}, "precursor_on_the_clean_surfaces": {"Rh(111)": {"cell": "0.99 nm², 64 atoms before the gas, 3×3 k-points and 510 eV", "doubts": ["Some of these results are doubtful; see the notes after them."], "whole_molecule": {"held_by": "4 bonds between its Ru and the face's Rh and 4 bonds between its C and the face's Rh", "shortest_distances_Å": {"its Ru to the face's Rh": 2.5, "its C to the face's Rh": 2.08}, "its_most_stretched_bond": "Ru–C, by 100%", "bader_charge_of_the_bound_molecule_e": -0.05, "binding_energy_eV": {"r²SCAN+rVV10": -2.64, "rev-vdW-DF2": -2.22, "optB88-vdW": -2.27, "spread": "0.42 eV (16%)"}, "vibrations": "calculated", "desorption": {"log10_prefactor_per_second_at_250_C": 18.5, "log10_rate_constant_per_second": {"r²SCAN+rVV10": [-13.6, -7.4, -3.3], "rev-vdW-DF2": [-8.6, -3.4, 0.1], "optB88-vdW": [-9.2, -3.9, -0.3], "spread": [5.0, 4.0, 3.4]}}}, "fastest_reaction_by_r²SCAN+rVV10_at_250_C": {"equation": "Ru(EtCp)₂ → Ru(EtCp)* + EtCp*", "doubts": ["Some of these results are doubtful; see the notes after them."], "sort": "scission of its Ru–EtCp bond", "lengths_at_its_top_Å": {"Ru–C, parting": 3.38}, "bader_charge_of_the_gas's_atoms_at_its_end_e": -0.02, "barrier_eV": {"r²SCAN+rVV10": 0.13, "rev-vdW-DF2": 0.13, "optB88-vdW": 0.13, "spread": "0.00 eV (0%)"}, "reaction_energy_eV": {"r²SCAN+rVV10": -3.45, "rev-vdW-DF2": -2.96, "optB88-vdW": -3.01, "spread": "0.49 eV (14%)"}, "vibrations": "calculated", "log10_prefactor_per_second_at_250_C": 13.2, "notes_on_the_results": {"doubts": ["One of its bonds parts where no saddle was located, so its saddle is that of another stage.", "On its path the molecule comes near its periodic image, so the values include that contact.", "Its reaction energy is that of a lower form of the product, to which no way was calculated."]}}, "log10_rate_of_the_fastest_reaction_per_site_per_second": {"r²SCAN+rVV10": [4.2, 4.1, 4.1], "rev-vdW-DF2": [4.2, 4.1, 4.1], "optB88-vdW": [4.2, 4.1, 4.1], "spread": [0.0, 0.0, 0.0]}, "other_reactions": [{"equation": "Ru(EtCp)₂ → C₁₄H₁₇Ru* + H*, by C–H scission", "doubts": ["Some of these results are doubtful; see the notes after them."], "r²SCAN+rVV10": {"reaction_energy_eV": -3.07}, "notes_on_the_results": {"doubts": ["On its path the molecule comes near its periodic image, so the values include that contact.", "Its reaction energy is that of a lower form of the product, to which no way was calculated."]}}], "notes_on_the_results": {"doubts": ["The bound molecule comes within 2.7 Å of its periodic image, so its energy includes that contact.", "The bound molecule has a bond far longer than in the gas (Ru–C, by 100%), so it's only loosely called whole. Its binding, and the barriers that count from it, are those of a molecule that has already opened or partly come apart."]}}, "SiOCH": {"cell": "1.45 nm², 109 atoms before the gas, 1×1 k-points and 540 eV", "whole_molecule": {"held_by": "no bond or hydrogen bond, going by distances", "shortest_distances_Å": {"its C to the face's H": 2.1}, "bader_charge_of_the_bound_molecule_e": 0.03, "binding_energy_eV": {"r²SCAN+rVV10": -0.84, "rev-vdW-DF2": -0.77, "optB88-vdW": -1.1, "HSE06-D3(BJ)": -0.97, "ωB97M-V": -0.9, "spread": "0.33 eV (39%)"}, "vibrations": "calculated", "desorption": {"log10_prefactor_per_second_at_250_C": 17.3, "log10_rate_constant_per_second": {"r²SCAN+rVV10": [8.6, 10.3, 11.4], "rev-vdW-DF2": [9.3, 10.9, 11.9], "optB88-vdW": [5.5, 7.8, 9.3], "HSE06-D3(BJ)": [7.0, 9.0, 10.3], "ωB97M-V": [7.8, 9.6, 10.8], "spread": [3.8, 3.1, 2.6]}}}, "fastest_reaction_by_r²SCAN+rVV10_at_250_C": {"equation": "O–H* + Ru(EtCp)₂ → O–Ru(EtCp)* + EtCpH", "doubts": ["Some of these results are doubtful; see the notes after them."], "sort": "exchange of its EtCp with the face's O–H", "lengths_at_its_top_Å": {"O–H, parting": 1.24, "H–C, forming": 1.35, "Ru–O, forming": 2.17}, "barrier_eV": {"r²SCAN+rVV10": 2.02, "rev-vdW-DF2": 1.98, "optB88-vdW": 1.91, "HSE06-D3(BJ)": 2.21, "ωB97M-V": 2.35, "spread": "0.44 eV (22%)"}, "reaction_energy_with_the_by_product_in_the_gas_eV": {"r²SCAN+rVV10": 1.98, "rev-vdW-DF2": 1.89, "optB88-vdW": 1.57, "HSE06-D3(BJ)": 1.96, "ωB97M-V": 2.02, "spread": "0.45 eV (23%)"}, "desorption_barrier_of_the_by_product_eV": {"r²SCAN+rVV10": 1.73, "rev-vdW-DF2": 1.62, "optB88-vdW": 1.71, "HSE06-D3(BJ)": 1.57, "ωB97M-V": 1.57, "spread": "0.16 eV (9%)"}, "vibrations": "calculated", "log10_prefactor_per_second_at_250_C": 12.2, "notes_on_the_results": {"doubts": ["A stretch of its way has no located saddle, and a higher one may lie there."]}}, "log10_rate_of_the_fastest_reaction_per_site_per_second": {"r²SCAN+rVV10": [-18.6, -14.5, -11.5], "rev-vdW-DF2": [-17.8, -13.6, -10.9], "optB88-vdW": [-13.9, -10.6, -8.3], "HSE06-D3(BJ)": [-18.7, -14.3, -11.4], "ωB97M-V": [-19.5, -15.1, -12.5], "spread": [5.6, 4.5, 4.2]}}}, "inhibitor_on_the_clean_surfaces": {"Rh(111)": {"cell": "0.99 nm², 64 atoms before the gas, 3×3 k-points and 510 eV", "whole_molecule": {"held_by": "1 bond between its N and the face's Rh", "shortest_distances_Å": {"its N to the face's Rh": 2.26}, "its_most_stretched_bond": "Si–N, by 5%", "bader_charge_of_the_bound_molecule_e": 0.11, "binding_energy_eV": {"r²SCAN+rVV10": -1.53, "rev-vdW-DF2": -1.17, "optB88-vdW": -1.26, "spread": "0.36 eV (24%)"}, "vibrations": "calculated", "desorption": {"log10_prefactor_per_second_at_250_C": 18.8, "log10_rate_constant_per_second": {"r²SCAN+rVV10": [1.1, 4.5, 6.8], "rev-vdW-DF2": [5.4, 8.0, 9.7], "optB88-vdW": [4.3, 7.1, 9.0], "spread": [4.3, 3.5, 2.9]}}}, "fastest_reaction_by_r²SCAN+rVV10_at_250_C": {"equation": "SiMe₃(NMe₂) → C₅H₁₄NSi* + H*, by C–H scission", "doubts": ["Some of these results are doubtful; see the notes after them."], "sort": "scission of one of its C–H bonds", "lengths_at_its_top_Å": {"C–H, parting": 1.45}, "bader_charge_of_the_gas's_atoms_at_its_end_e": -0.28, "barrier_eV": {"r²SCAN+rVV10": 0.38, "rev-vdW-DF2": 0.41, "optB88-vdW": 0.52, "spread": "0.14 eV (37%)"}, "reaction_energy_eV": {"r²SCAN+rVV10": -1.95, "rev-vdW-DF2": -1.5, "optB88-vdW": -1.5, "spread": "0.45 eV (23%)"}, "vibrations": "calculated and estimated", "log10_prefactor_per_second_at_250_C": 12.4, "notes_on_the_results": {"doubts": ["Its reaction energy is that of a lower form of the product, to which no way was calculated."]}}, "log10_rate_of_the_fastest_reaction_per_site_per_second": {"r²SCAN+rVV10": [5.4, 5.3, 5.3], "rev-vdW-DF2": [5.4, 5.3, 5.1], "optB88-vdW": [5.4, 5.3, 5.1], "spread": [0.0, 0.0, 0.2]}, "other_reactions": [{"equation": "SiMe₃(NMe₂) → SiMe₃* + NMe₂*", "doubts": ["Some of these results are doubtful; see the notes after them."], "r²SCAN+rVV10": {"reaction_energy_eV": -1.86}, "notes_on_the_results": {"doubts": ["Its top is a constrained structure, and no saddle.", "At 250 °C its product mostly falls back.", "On its path the molecule comes near its periodic image, so the values include that contact."]}}]}, "SiOCH": {"cell": "1.45 nm², 109 atoms before the gas, 1×1 k-points and 540 eV", "whole_molecule": {"held_by": "1 hydrogen bond between its N and the face's H", "shortest_distances_Å": {"its N to the face's H": 1.68}, "bader_charge_of_the_bound_molecule_e": 0.08, "binding_energy_eV": {"r²SCAN+rVV10": -0.84, "rev-vdW-DF2": -0.79, "optB88-vdW": -0.98, "HSE06-D3(BJ)": -0.88, "ωB97M-V": -0.82, "spread": "0.19 eV (23%)"}, "vibrations": "calculated", "desorption": {"log10_prefactor_per_second_at_250_C": 18.2, "log10_rate_constant_per_second": {"r²SCAN+rVV10": [9.3, 11.0, 12.2], "rev-vdW-DF2": [9.9, 11.5, 12.6], "optB88-vdW": [7.6, 9.7, 11.0], "HSE06-D3(BJ)": [8.8, 10.6, 11.8], "ωB97M-V": [9.5, 11.2, 12.3], "spread": [2.3, 1.8, 1.6]}}}, "fastest_reaction_by_r²SCAN+rVV10_at_250_C": {"equation": "O–H* + SiMe₃(NMe₂) → O–SiMe₃* + HNMe₂", "sort": "exchange of its NMe₂ with the face's O–H", "lengths_at_its_top_Å": {"O–H, parting": 1.65, "H–N, forming": 1.05, "Si–O, forming": 2.31}, "barrier_eV": {"r²SCAN+rVV10": 0.56, "rev-vdW-DF2": 0.52, "optB88-vdW": 0.49, "HSE06-D3(BJ)": 0.58, "ωB97M-V": 0.5, "spread": "0.09 eV (16%)"}, "reaction_energy_with_the_by_product_in_the_gas_eV": {"r²SCAN+rVV10": -1.0, "rev-vdW-DF2": -0.93, "optB88-vdW": -1.06, "HSE06-D3(BJ)": -1.07, "ωB97M-V": -1.02, "spread": "0.14 eV (14%)"}, "desorption_barrier_of_the_by_product_eV": {"r²SCAN+rVV10": 0.41, "rev-vdW-DF2": 0.4, "optB88-vdW": 0.57, "HSE06-D3(BJ)": 0.46, "ωB97M-V": 0.45, "spread": "0.17 eV (41%)"}, "vibrations": "calculated", "log10_prefactor_per_second_at_250_C": 11.9}, "log10_rate_of_the_fastest_reaction_per_site_per_second": {"r²SCAN+rVV10": [0.6, 0.3, 0.0], "rev-vdW-DF2": [0.5, 0.2, 0.0], "optB88-vdW": [3.0, 2.2, 1.7], "HSE06-D3(BJ)": [0.8, 0.4, 0.2], "ωB97M-V": [1.1, 0.6, 0.4], "spread": [2.5, 2.0, 1.7]}}}, "inhibitor_layers": {"Rh(111)": {"form": "a layer of SiC₅H₁₄N from SiMe₃(NMe₂), held by C–Rh and N–Rh bonds (SiMe₃(NMe₂) → SiC₅H₁₄N* + ½ H₂)", "molecules_in_the_cell": 2, "molecules_per_nm2": 2.0, "height_Å": 5.4, "bonds_to_the_face": {"C–Rh": {"for_each_molecule": 1.0, "mean_Å": 2.08}, "N–Rh": {"for_each_molecule": 1.0, "mean_Å": 2.22}}, "share_of_the_face_hidden_from_above": 0.81, "widest_opening_from_above_Å": 3.1, "widest_opening_with_one_missing_Å": 4.9, "energy_of_adding_the_first_eV": {"r²SCAN+rVV10": -1.28, "rev-vdW-DF2": -0.99, "optB88-vdW": -1.05, "spread": "0.29 eV (23%)"}, "loss_by_heat": {"equation": "C₅H₁₄NSi* → CH₂* + C₄H₁₂NSi*", "doubts": ["Only the scission of one of each molecule's Si–C bonds was searched. Its other bonds may part far sooner.", "Some of these results are doubtful; see the notes after them."], "top_eV": {"r²SCAN+rVV10": 0.26, "rev-vdW-DF2": 0.22, "optB88-vdW": 0.3, "spread": "0.08 eV (31%)"}, "reaction_energy_eV": {"r²SCAN+rVV10": -0.42, "rev-vdW-DF2": -0.39, "optB88-vdW": -0.25, "spread": "0.17 eV (40%)"}, "vibrations": "calculated and estimated", "log10_rate_of_crossing_its_top_per_molecule_per_second": {"r²SCAN+rVV10": [10.1, 10.6, 11.0], "rev-vdW-DF2": [10.6, 11.0, 11.4], "optB88-vdW": [9.6, 10.3, 10.7], "spread": [1.0, 0.7, 0.7]}, "notes_on_the_results": {"doubts": ["By r²SCAN+rVV10 at 250 °C its product mostly falls back, so its rate of crossing is an upper limit on its decomposing by this path.", "In C₅H₁₄NSi* → CH₂* + C₄H₁₂NSi* nothing was followed to the gas. Its products lie where the path ended, which may be far above their lowest places. So the molecule may decompose nearly as fast as it crosses that top."]}}}, "SiOCH": {"form": "a layer of SiC₃H₉ from SiMe₃(NMe₂), held by Si–O bonds, in place of some of the face's H (SiMe₃(NMe₂) + H* → SiC₃H₉* + C₂H₇N)", "doubts": ["Some of these results are doubtful; see the notes after them."], "molecules_in_the_cell": 1, "molecules_per_nm2": 0.7, "height_Å": 3.1, "bonds_to_the_face": {"Si–O": {"for_each_molecule": 1.0, "mean_Å": 1.65}}, "share_of_the_face_hidden_from_above": 0.2, "widest_opening_from_above_Å": 10.4, "face's_protons_left_in_the_cell": {"O–H": 1}, "energy_of_adding_the_first_eV": {"r²SCAN+rVV10": -1.0, "rev-vdW-DF2": -0.94, "optB88-vdW": -1.09, "HSE06-D3(BJ)": -1.1, "ωB97M-V": -1.03, "spread": "0.16 eV (16%)"}, "loss_by_H₂": {"equation": "C₃H₉Si* + H₂ → C₃H₁₀Si + H*", "top_eV": {"r²SCAN+rVV10": 2.55, "rev-vdW-DF2": 2.48, "optB88-vdW": 2.53, "HSE06-D3(BJ)": 2.57, "ωB97M-V": 2.67, "spread": "0.19 eV (7%)"}, "reaction_energy_with_the_by_product_in_the_gas_eV": {"r²SCAN+rVV10": 1.37, "rev-vdW-DF2": 1.31, "optB88-vdW": 1.5, "HSE06-D3(BJ)": 1.38, "ωB97M-V": 1.38, "spread": "0.19 eV (14%)"}, "vibrations": "calculated", "log10_rate_per_molecule_per_second": {"r²SCAN+rVV10": [-27.3, -21.4, -17.4], "rev-vdW-DF2": [-26.5, -20.7, -16.8], "optB88-vdW": [-27.1, -21.2, -17.2], "HSE06-D3(BJ)": [-27.5, -21.5, -17.5], "ωB97M-V": [-28.8, -22.6, -18.4], "spread": [2.3, 1.9, 1.6]}}, "notes_on_the_results": {"doubts": ["The layer that we call full hides 20% of the face, not counting the face's own groups, and has an opening 10.4 Å wide. One more molecule can be added, and only our criterion on its energy stops the layer there."]}}}, "precursor_on_a_full_layer": {"Rh(111)": {"note": "These take the layer as given, though r²SCAN+rVV10 doesn't show it to stay at 150 or 250 or 350 °C.", "cell": "0.99 nm², with 106 atoms in the slab and its layer, 2×2 k-points and a cutoff of 510 eV", "doubts": ["Some of these results are doubtful; see the notes after them."], "not_searched": ["The products of scission of its Ru–EtCp bond didn't keep their bonds as DFT relaxed them."], "whole_molecule": {"held_by": "no bond or hydrogen bond, going by distances", "shortest_distances_Å": {"its H to an inhibitor's H": 2.15}, "height_of_its_Ru_above_the_undisturbed_layer's_highest_heavy_atom_Å": 1.0, "bader_charge_of_the_bound_molecule_e": -0.02, "binding_energy_eV": {"r²SCAN+rVV10": -1.1, "rev-vdW-DF2": -0.96, "optB88-vdW": -1.32, "spread": "0.36 eV (33%)"}, "vibrations": "estimated", "desorption": {"log10_prefactor_per_second_at_250_C": 18.2, "log10_rate_constant_per_second": {"r²SCAN+rVV10": [6.5, 8.7, 10.2], "rev-vdW-DF2": [8.1, 10.1, 11.4], "optB88-vdW": [3.9, 6.7, 8.5], "spread": [4.2, 3.4, 2.9]}}}, "fastest_reaction_by_r²SCAN+rVV10_at_250_C": {"equation": "Ru(EtCp)₂ → C₁₄H₁₇Ru* + H*, by C–H scission", "doubts": ["Some of these results are doubtful; see the notes after them."], "sort": "scission of one of its C–H bonds", "lengths_at_its_top_Å": {"C–H, parting": 1.49}, "barrier_eV": {"r²SCAN+rVV10": 1.06, "rev-vdW-DF2": 1.06, "optB88-vdW": 1.2, "spread": "0.14 eV (13%)"}, "reaction_energy_eV": {"r²SCAN+rVV10": -0.77, "rev-vdW-DF2": -0.56, "optB88-vdW": -0.81, "spread": "0.25 eV (32%)"}, "vibrations": "estimated", "log10_prefactor_per_second_at_250_C": 13.1, "notes_on_the_results": {"doubts": ["By r²SCAN+rVV10 at 250 °C its H could return within a second, so its rate holds only if that H is carried off."]}}, "log10_rate_of_the_fastest_reaction_per_site_per_second": {"r²SCAN+rVV10": [0.6, 0.2, 0.0], "rev-vdW-DF2": [-1.1, -1.2, -1.2], "optB88-vdW": [1.1, 1.0, 0.7], "spread": [2.2, 2.2, 1.9]}, "notes_on_the_results": {"doubts": ["The bound precursor comes within 2.9 Å of its periodic image, so its energy includes that contact."]}}, "SiOCH": {"cell": "1.45 nm², with 121 atoms in the slab and its layer, 1×1 k-points and a cutoff of 540 eV", "whole_molecule": {"held_by": "no bond or hydrogen bond, going by distances", "shortest_distances_Å": {"its C to the face's H": 2.61}, "height_of_its_Ru_above_the_undisturbed_layer's_highest_heavy_atom_Å": 0.3, "bader_charge_of_the_bound_molecule_e": 0.01, "binding_energy_eV": {"r²SCAN+rVV10": -0.72, "rev-vdW-DF2": -0.67, "optB88-vdW": -0.98, "HSE06-D3(BJ)": -0.82, "ωB97M-V": -0.82, "spread": "0.31 eV (43%)"}, "vibrations": "estimated", "desorption": {"log10_prefactor_per_second_at_250_C": 18.2, "log10_rate_constant_per_second": {"r²SCAN+rVV10": [10.9, 12.4, "at once"], "rev-vdW-DF2": [11.6, 12.9, "at once"], "optB88-vdW": [7.9, 9.9, 11.2], "HSE06-D3(BJ)": [9.7, 11.4, 12.5], "ωB97M-V": [9.7, 11.4, 12.5], "spread": [3.7, 3.0, null]}}}, "fastest_reaction_by_r²SCAN+rVV10_at_250_C": {"equation": "O–H* + Ru(EtCp)₂ → O–Ru(EtCp)* + EtCpH", "sort": "exchange of its EtCp with the face's O–H", "lengths_at_its_top_Å": {"O–H, parting": 1.26, "H–C, forming": 1.35, "Ru–O, forming": 2.14}, "barrier_eV": {"r²SCAN+rVV10": 2.51, "rev-vdW-DF2": 2.48, "optB88-vdW": 2.36, "HSE06-D3(BJ)": 2.73, "ωB97M-V": 2.84, "spread": "0.48 eV (19%)"}, "reaction_energy_with_the_by_product_in_the_gas_eV": {"r²SCAN+rVV10": 2.46, "rev-vdW-DF2": 2.47, "optB88-vdW": 2.09, "HSE06-D3(BJ)": 2.47, "ωB97M-V": 2.47, "spread": "0.38 eV (15%)"}, "desorption_barrier_of_the_by_product_eV": {"r²SCAN+rVV10": 1.43, "rev-vdW-DF2": 1.43, "optB88-vdW": 1.5, "HSE06-D3(BJ)": 1.28, "ωB97M-V": 1.28, "spread": "0.22 eV (15%)"}, "vibrations": "estimated", "log10_prefactor_per_second_at_250_C": 12.8}, "log10_rate_of_the_fastest_reaction_per_site_per_second": {"r²SCAN+rVV10": [-24.7, -19.2, -15.8], "rev-vdW-DF2": [-24.7, -19.3, -16.0], "optB88-vdW": [-20.2, -15.6, -12.7], "HSE06-D3(BJ)": [-24.8, -19.7, -16.6], "ωB97M-V": [-25.2, -20.5, -17.4], "spread": [5.0, 4.9, 4.7]}}}, "precursor_on_a_layer_with_one_molecule_missing": {"Rh(111)": {"note": "These take the layer as given, though r²SCAN+rVV10 doesn't show it to stay at 150 or 250 or 350 °C.", "cell": "0.99 nm², with 85 atoms in the slab and its layer, 2×2 k-points and a cutoff of 510 eV", "doubts": ["Some of these results are doubtful; see the notes after them."], "not_searched": ["The products of an attack at the N that anchors the inhibitor, with a ligand going to the face's Rh didn't keep their bonds as DFT relaxed them."], "whole_molecule": {"held_by": "no bond or hydrogen bond, going by distances", "shortest_distances_Å": {"its H to the face's Rh": 2.63}, "height_of_its_Ru_above_the_undisturbed_layer's_highest_heavy_atom_Å": 0.5, "bader_charge_of_the_bound_molecule_e": -0.06, "binding_energy_eV": {"r²SCAN+rVV10": -1.2, "rev-vdW-DF2": -0.95, "optB88-vdW": -1.23, "spread": "0.28 eV (23%)"}, "vibrations": "estimated", "desorption": {"log10_prefactor_per_second_at_250_C": 18.2, "log10_rate_constant_per_second": {"r²SCAN+rVV10": [5.3, 7.8, 9.4], "rev-vdW-DF2": [8.2, 10.2, 11.4], "optB88-vdW": [5.0, 7.5, 9.2], "spread": [3.2, 2.7, 2.2]}}}, "fastest_reaction_by_r²SCAN+rVV10_at_250_C": {"equation": "Ru(EtCp)₂ → C₁₄H₁₇Ru* + H*, by C–H scission", "doubts": ["Some of these results are doubtful; see the notes after them."], "sort": "scission of one of its C–H bonds", "lengths_at_its_top_Å": {"C–H, parting": 1.46}, "barrier_eV": {"r²SCAN+rVV10": 0.68, "rev-vdW-DF2": 0.67, "optB88-vdW": 0.87, "spread": "0.20 eV (29%)"}, "reaction_energy_eV": {"r²SCAN+rVV10": -1.29, "rev-vdW-DF2": -1.0, "optB88-vdW": -1.09, "spread": "0.29 eV (22%)"}, "vibrations": "estimated", "log10_prefactor_per_second_at_250_C": 12.7, "notes_on_the_results": {"doubts": ["By r²SCAN+rVV10 at 250 °C its H could return within a second, so its rate holds only if that H is carried off."]}}, "log10_rate_of_the_fastest_reaction_per_site_per_second": {"r²SCAN+rVV10": [4.2, 4.0, 3.4], "rev-vdW-DF2": [3.0, 2.1, 1.5], "optB88-vdW": [3.7, 2.9, 2.2], "spread": [1.2, 1.9, 1.9]}, "notes_on_the_results": {"doubts": ["The bound precursor comes within 2.5 Å of its periodic image, so its energy includes that contact."]}}, "SiOCH": "The cell holds one molecule, so this is the clean surface."}, "comparison": {"about": "These are calculated steps on ideal slabs, and no forecast of whether or where a film grows, even where the methods agree. A rule that we built on such steps called 22 of 50 published cases of selective deposition rightly (44%), where always saying “no selectivity” gets 25. What follows comes from the same states as the rates above. The precursor's uptake is how often an empty site gains it for at least a second. Where the bound molecule stays that long, every collision is assumed to count, less any that a calculated saddle before that state turns back. Otherwise it's the collisions times the chance of its likeliest reaction that leaves its central atom there. It has a range where a product can fall back or carry that atom off, or where the whole molecule, if it ignored its neighbours, would fill most sites but leaves within a second, as the further step that uses that state up takes a second or no time. Where r²SCAN+rVV10 has a by-product leave within that second, its calculated exit is the further step, and gives no range. By our own criterion the inhibitor stays where a lone molecule takes the layer's form within 100 s at 100 Pa, and then can't return to the gas within a second. A form that loses an H to a metal, or an acidic one to a bare metallic nitride's N or a metal's adsorbed O (whose hop to the metal is assumed), stays instead unless it's over 0.2 eV uphill in free energy, with that H adsorbed or gone as H₂ at 0.1 Pa, and always where we lack the H's energy. The layer is then taken to be complete, unless heat removes one of its molecules, or takes one over the top of a scission on a metal (other than a β hydrogen's), within a second, which may only thin it, and the precursor then has no rate. Nor has it where a form that wouldn't last crosses such a top, or loses one of two fragments other than H, sooner than it returns to the gas. Otherwise, where no form stays the surface is taken to be clean, though a few molecules may still break there, and where only another form does, whose layer wasn't calculated, the precursor has no rate. A layer is full by our own cut-off on what a further molecule gains, and a missing molecule's site is as it was before the inhibitor came. Further bonds, cross-links and reactions of a molecule's leftover ligands are left out, and only a few sorts of loss were searched. A form that has given off a by-product is assumed not to return, though on a hydroxylated oxide it might, by taking a neighbouring OH's proton.", "the_inhibitor's_fate": {"Rh(111)": {"note": "These leave out a possible way of decomposing, which wasn't searched.", "r²SCAN+rVV10": ["thins or decomposes", "thins or decomposes", "thins or decomposes"], "rev-vdW-DF2": ["thins or decomposes", "thins or decomposes", "thins or decomposes"], "optB88-vdW": ["thins or decomposes", "thins or decomposes", "thins or decomposes"]}, "SiOCH": {"note": "These leave out its decomposition, which has no calculated rate.", "r²SCAN+rVV10": ["stays", "stays", "stays"], "rev-vdW-DF2": ["stays", "stays", "stays"], "optB88-vdW": ["stays", "stays", "stays"], "HSE06-D3(BJ)": ["stays", "stays", "stays"], "ωB97M-V": ["stays", "stays", "stays"]}}, "log10_of_the_precursor's_uptake_on_Rh(111)_over_that_on_SiOCH": {"without the inhibitor": {"r²SCAN+rVV10": ["18.8 to 22.8", 18.6, 15.6], "rev-vdW-DF2": ["19.1 to 22.0", 17.8, 15.0], "optB88-vdW": ["14.4 to 18.1", 14.7, 12.4], "spread": [4.7, 3.9, 3.2]}}, "at_250_C": {"the inhibitor": "By r²SCAN+rVV10, on Rh(111) the inhibitor thins or decomposes, and on SiOCH it stays. On Rh(111) heat breaks up a better-held molecule of the layer in very roughly 10^-11 s (C₅H₁₄NSi* → CH₂* + C₄H₁₂NSi*, -0.4 eV), though its fragments may rejoin. What that leaves can differ from the calculated gap. On SiOCH one more molecule would still lower the free energy, by about 0.4 eV, so a real layer may be denser, and may block better. On SiOCH the layer that we call full hides only 20% of the face, not counting any groups of the face's own. On SiOCH no rate is given for the layer's loss by heat.", "without the inhibitor": "By r²SCAN+rVV10, on Rh(111) the precursor binds by 2.6 eV and stays, and is assumed to be taken up at every collision, which is an upper limit, as any barrier on its way in is left out. On Rh(111) its bound state already has a bond far longer than in the gas, and so is partly reacted. On SiOCH the precursor is taken up by reacting (O–H* + Ru(EtCp)₂ → O–Ru(EtCp)* + EtCpH), at under 10^-10 s⁻¹. On SiOCH part of that reaction's way has no calculated top, so the rate may be too high. Its calculated uptake is at least tenfold faster on Rh(111) by all 3 methods."}}, "run_times": {"about": "Measured hours of all the calculations that this pair draws on, most of which other records share. A card is a GPU.", "programs": ["dft", "dft", "PET-MAD-S 1.6.0", "simple-dftd3 1.7"], "r²SCAN+rVV10": {"core_hours": 3013.39, "card_hours": 0.04}, "rev-vdW-DF2": {"core_hours": 59.67}, "optB88-vdW": {"core_hours": 84.85}, "HSE06-D3(BJ)": {"core_hours": 0.42, "card_hours": 0.15}, "ωB97M-V": {"core_hours": 1.03, "card_hours": 0.32}, "searches, and other runs": {"core_hours": 466.56, "card_hours": 0.18}}}